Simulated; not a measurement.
{"formula": "Pd8Au2Te", "space_group": "Immm", "property": "band gap", "method": {"name": "HSE06, without phonons or spin–orbit coupling, but for the values that name the coupling", "program": "dft", "known_error": "In our tests HSE06 closed several narrow gaps, of up to 0.3 eV, and an optical one of 0.75 eV. A zero can also be false where the real crystal has a lower symmetry."}, "notes": ["The calculation keeps the crystal's symmetry, so it could miss a gap that needs orbitals or charges to order, or atoms to pair."], "values": {"band_gap_eV": 0.0, "band_gap_with_spin_orbit_eV": 0.0}, "structure": {"cell": {"a": 4.665, "b": 5.707, "c": 13.844}, "sites": [["Pd", "4g", 0, 0.2515, 0], ["Pd", "4i", 0, 0, 0.178], ["Pd", "8l", 0, 0.2458, 0.3483], ["Au", "4j", 0.5, 0, 0.3256], ["Te", "2b", 0, 0.5, 0.5]], "relaxed_in": "r²SCAN", "starting_structure": "a calculated one from the Alexandria database"}, "ground_state": {"method": "r²SCAN", "program": "dft", "energy_above_hull_meV_per_atom": 44, "band_gap_eV": 0.0, "band_gap_with_spin_orbit_eV": 0.0, "magnetic_order": "none"}, "notes_on_the_results": {"notes": ["When HSE06 is made self-consistent with spin–orbit coupling, there is still no gap.", "The remaining notes are on the crystal's structure and ground state.", "Another structure of this formula, one from Alexandria in space group C2/m, lies 38 meV per atom below the crystal."]}, "run_times": {"this_property": ["HSE06 single point with band energies (11 atoms, 72 k-points, bands at 10 k-points): 52 s on 16 vCPUs (Intel Xeon).", "HSE06 single point (11 atoms, 72 k-points): 28 s on 16 vCPUs (Intel Xeon).", "r²SCAN+SOC single point with band energies (11 atoms, 144 k-points, with a search for the band edges over many further k-points): 36 s on 16 vCPUs (Intel Xeon).", "HSE06+SOC single point with band energies (11 atoms, 72 k-points, bands at 3 k-points): 8.4 min on 32 vCPUs (Intel Xeon).", "Together these used 5.0 vCPU-hours."]}}